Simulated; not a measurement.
{"formula": "FeRh3Zn2", "space_group": "P4/mmm", "property": "electric field gradients and quadrupole couplings", "method": {"name": "r²SCAN", "program": "dft", "known_error": "In our tests on 74 crystals, none a known magnet or with a U, 83 quadrupole couplings lay typically 10% from the measured ones, but small ones can be far off, and in four salts with nearly degenerate d orbitals Fe's Mössbauer splittings were mostly 1.6 to 3 times too large."}, "notes": ["The gradients are for atoms at rest. Vzz is the tensor's principal value of largest size. A coupling is the size of eQVzz/h, for the isotope's tabulated quadrupole moment Q (Stone, IAEA, INDC(NDS)-0833, 2021). A site's number counts its element's sites in the structure's order.", "The gradients are those of the magnetic state, whose order, uneven filling of the orbitals or slight distortion can give a site a gradient or an asymmetry that the structure's symmetry forbids. Where it makes a site's atoms differ, the largest is given. An NQR line leaves out the hyperfine field of that order, which would split it.", "The remaining notes are on the crystal's structure and ground state.", "r²SCAN can give a metal moments that are too large, or that the real one lacks, and can choose the wrong order."], "caution": "Some of these results are doubtful; see the notes after them.", "structure": {"cell": {"a": 3, "c": 8.882}, "sites": [["Fe", "1a", 0, 0, 0], ["Rh", "1d", 0.5, 0.5, 0.5], ["Rh", "2h", 0.5, 0.5, 0.1633], ["Zn", "2g", 0, 0, 0.3346]], "relaxed_in": "r²SCAN", "starting_structure": "a calculated one from the Alexandria database"}, "values": {"sites": {"Fe": {"Vzz_1e21_V_per_m2": 0.68, "asymmetry": 0.0}, "Rh1": {"Vzz_1e21_V_per_m2": 1.27, "asymmetry": 0.0}, "Rh2": {"Vzz_1e21_V_per_m2": null}, "Zn": {"Vzz_1e21_V_per_m2": -0.27, "asymmetry": 0.0, "Vzz_axis": "along c", "isotope": "67Zn", "quadrupole_coupling_size_MHz": 0.805, "highest_NQR_line_MHz": 0.242}}}, "ground_state": {"method": "r²SCAN", "program": "dft", "energy_above_hull_meV_per_atom": 0, "magnetic_order": "antiferromagnetic"}, "notes_on_the_results": {"notes": ["In 10²¹ V/m², Vzz comes out as +0.15 (asymmetry 0.00) at Rh2. That isn't given as a value, since it changes much with the k-points.", "At Zn, a coarser mesh of k-points changes the gradient by 9%.", "At Fe and Rh1, a coarser mesh of k-points may change the gradient by up to a quarter, or by 0.04 × 10²¹ V/m² where it is small.", "The remaining notes are on the crystal's structure and ground state.", "The ground state leaves out spin–orbit coupling, which is strong on Rh, and can change or remove the moments, and with them the order and any gap."]}, "run_times": {"this_property": ["r²SCAN single point with electric field gradients, 2 runs (12 atoms, spin-polarised): 30 s (576 k-points) and 48 s (1,156 k-points) on 16 vCPUs (AMD EPYC)."]}}